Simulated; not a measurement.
{"formula": "BiMgTaO5", "space_group": "Pbca", "property": "orbital make-up of the electronic states", "method": {"name": "r²SCAN, with Löwdin's projections of the states", "program": "our DFT code", "known_error": "In our tests on 61 crystals, our DFT code and VASP agreed within 0.05 eV on a centre and 1 point on a share nine times in ten, but another choice of orbitals often changes a share by 10 to 60% of itself, and typically moves a centre by 0.1 eV, or by 0.3 for an early metal's d and 0.7 for a metal's p."}, "notes": ["Our DFT code projects the states on free atoms' orbitals, made orthogonal by Löwdin's method, and our own script averages over energy, so counts and shares are approximate.", "A shell's centre is the mean energy of the middle 80% of its filled states, over all its element's atoms, and its marks are the means around their 10% and 90% points. Its count includes its share of the bonds, so a formally empty shell has one too.", "What a shell has below the lowest energy that is counted, as in the 2s bands of N, O and F, is left out, so its count can be short.", "Energies are from the valence-band top, and states are counted down to −12 eV, or −17 for Bi 6s. A shell may have gaps between its marks, so its centre is a mean and needn't be a level. Weight in a distant band can pull a mark far out, and the centre too.", "The shares of the highest filled and the lowest empty state are means over any states that are degenerate with them. Those within 0.3 eV can differ, since a flatter band nearby can outweigh that state.", "The rest of the states lies in shells that aren't named, such as most elements' outer s, or in no orbital, as between the atoms. Most metals' empty p shells aren't projected on, so their neighbours' counts and shares take in part of that weight.", "These states are calculated without spin–orbit coupling, which would split Bi 6p and Ta 5d.", "The remaining notes are on the crystal's structure and ground state.", "With spin–orbit coupling a gap in r²SCAN is usually too narrow, so it needn't be nearer the real one than the gap without."], "caution": "The crystal's structure or ground state is in some doubt; see the notes after the results.", "structure": {"cell": {"a": 5.299, "b": 15.627, "c": 9.892}, "sites": [["Bi", "8c", 0.0732, 0.249, 0.1355], ["Mg", "8c", 0.0141, 0.0828, 0.3478], ["Ta", "8c", 0.0708, 0.0638, 0.8832], ["O", "8c", 0.0487, 0.6726, 0.6928], ["O", "8c", 0.1778, 0.5509, 0.4757], ["O", "8c", 0.1876, 0.6219, 0.989], ["O", "8c", 0.2219, 0.6698, 0.273], ["O", "8c", 0.2285, 0.5081, 0.7385]], "relaxed_in": "r²SCAN", "starting_structure": "a calculated one from the Alexandria database"}, "values": {"filled_shells": {"Bi 6s": {"electrons_per_atom": 1.7, "centre_eV": -8.0, "lower_mark_eV": -9.9, "upper_mark_eV": -1.0}, "Bi 6p": {"electrons_per_atom": 1.4, "centre_eV": -3.48, "lower_mark_eV": -5.1, "upper_mark_eV": -1.0}, "Ta 5d": {"electrons_per_atom": 2.3, "centre_eV": -3.85, "lower_mark_eV": -5.1, "upper_mark_eV": -1.8}, "O 2p": {"electrons_per_atom": 5.0, "centre_eV": -2.44, "lower_mark_eV": -4.8, "upper_mark_eV": -0.7}}, "shares_within_0.3_eV_of_the_valence_band_top_percent": {"O 2p": 84, "Bi 6s": 8, "Bi 6p": 5, "Ta 5d": 1, "the rest": 2}, "shares_within_0.3_eV_of_the_conduction_band_bottom_percent": {"Bi 6p": 63, "O 2p": 11, "Ta 5d": 8, "the rest": 18}, "shares_of_the_highest_filled_state_percent": {"O 2p": 83, "Bi 6s": 9, "Bi 6p": 6, "Ta 5d": 1, "the rest": 2}, "shares_of_the_lowest_empty_state_percent": {"Bi 6p": 67, "O 2p": 7, "Ta 5d": 1, "the rest": 25}}, "ground_state": {"method": "r²SCAN", "program": "our DFT code", "energy_above_hull_meV_per_atom": 41, "magnetic_order": "none"}, "notes_on_the_results": {"notes": ["The remaining notes are on the crystal's structure and ground state.", "Learned potentials relaxed some other structures of this formula and put them higher, and DFT didn't calculate them, so one may still be lower.", "The ground state's band edges weren't searched for again with spin–orbit coupling, so its gap with that may be too wide.", "Without spin–orbit coupling, a wide gap in r²SCAN of an oxide of Bi is typically within about 10% of the measured edge of absorption."]}, "run_times": {"this_property": ["Our DFT code, r²SCAN single point with density of states (64 atoms, 45 k-points, 264-point k-mesh for the density of states): 7.1 min on 16 vCPUs (Intel Xeon)."]}}